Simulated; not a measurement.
{"formula": "ZnC2O4", "space_group": "P2_1/c", "property": "surface energy and band edges", "of": {"face": "(0 1 0)", "termination": "2 O, with C at 0.45 Å beneath it as cut"}, "method": {"name": "r²SCAN on a slab, with HSE06 for the band edges that are marked so", "program": "dft", "known_error": "In our tests on ten faces, ionisation energies were on average 0.4 eV off in HSE06 and 0.8 in r²SCAN, and up to 1.1 and 1.7 too low (MgO), and seven faces' affinities 0.3 and 0.4 eV off on average, and up to 0.9 and 1.2; the surface energy is untested."}, "notes": ["The cut breaks 7.0 Zn–O (2.30 Å) bonds per nm², for the two new faces together.", "The slab is bare and stoichiometric. A learned potential (PET-OMat) chose its cut and starting positions, from which r²SCAN relaxed it, with its middle held. A reconstruction may have been missed.", "The remaining notes are on the crystal's structure and ground state.", "The gap in r²SCAN is typically 20 to 30% too narrow, by our tests."], "caution": "Some of these results are doubtful; see the notes after them.", "values": {"surface_energy_J_per_m2": 0.25, "ionisation_energy_eV": 8.04, "electron_affinity_eV": 4.32, "ionisation_energy_hse06_eV": 9.07, "electron_affinity_hse06_eV": 3.88, "gap_at_face_eV": 3.73, "tensile_surface_stress_averaged_over_directions_N_per_m": 0.5, "outer_atoms_move_out_from_slab_middle_A": {"O": 0.03}}, "structure": {"cell": {"a": 5.331, "b": 5.118, "c": 6.132, "beta": 119.68}, "sites": [["Zn", "2a", 0, 0, 0], ["C", "4e", 0.4554, 0.1182, 0.9101], ["O", "4e", 0.2015, 0.2029, 0.8223], ["O", "4e", 0.3574, 0.7099, 0.6351]], "relaxed_in": "r²SCAN", "starting_structure": "a calculated one from the Materials Project", "slab": {"atoms": 42, "thickness_A": 15.4, "surface_cell": {"a": 5.33, "b": 5.8, "gamma": 66.7}}}, "ground_state": {"method": "r²SCAN", "program": "dft", "energy_above_hull_meV_per_atom": 81, "magnetic_order": "none"}, "notes_on_the_results": {"notes": ["The surface stress isn't converged with thickness: a thinner slab gives 0.7 N/m."]}, "run_times": {"this_property": ["The learned potential PET-OMat, first guess at the structure, which DFT may not use (14 atoms): 11 s on 4 vCPUs (AMD EPYC).", "The learned potential PET-OMat, screening and relaxations of candidate slabs, 3 runs (at most 128 atoms): from 2.5 min (1 face) to 18 min (15 faces) on 16 vCPUs (AMD EPYC), summing to 24 min.", "r²SCAN relaxation in a fixed cell, 6 runs (cell with vacuum, 6 steps): from 9 s (28 atoms, 16 k-points) to 24 s (42 atoms, 12 k-points) on 16 vCPUs, summing to 1.8 min.", "r²SCAN single point, 8 runs: from 10 s (14 atoms, 80 k-points) to 35 s (28 atoms, 16 k-points, cell with vacuum) on 4 vCPUs (Intel Xeon), summing to 3.0 min.", "r²SCAN single point, 4 runs (cell with vacuum): from 9 s (42 atoms, 16 k-points) to 31 s (70 atoms, 12 k-points) on 16 vCPUs, summing to 84 s.", "r²SCAN single point with band energies, 3 runs (cell with vacuum): from 16 s (42 atoms, 16 k-points, bands at 28 k-points) to 49 s (42 atoms, 16 k-points, bands at 38 k-points) on 16 vCPUs, summing to 1.7 min.", "r²SCAN single point with band energies, 2 runs (14 atoms, bands at 1 k-point): 8 s (36 k-points) and 10 s (48 k-points) on 4 vCPUs (Intel Xeon).", "HSE06 single point with band energies (14 atoms, 36 k-points, bands at 1 k-point): 10 s on 16 vCPUs (Intel Xeon).", "HSE06 single point, 3 runs (cell with vacuum): from 19 s (28 atoms, 9 k-points) to 53 s (42 atoms, 6 k-points) on 16 vCPUs, summing to 1.9 min.", "Together these used 8.4 vCPU-hours.", "These runs were for 3 cuts of its faces together."]}}